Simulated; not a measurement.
{"formula": "Bi2MgS4", "space_group": "C2/m", "property": "lattice thermal conductivity", "of": {"temperature_K": 300}, "method": {"name": "the phonons' Boltzmann equation with three-phonon, four-phonon and isotope scattering, and wave-like tunnelling between branches, on forces from r²SCAN", "program": "The DFT code, phono3py 4.13 and FourPhonon 1.3, with our own scripts for the force constants", "known_error": "In our test of r²SCAN near 300 K on 44 crystals that are bonded in three dimensions, it lay typically 13% above single crystals' measured values and 50% above polycrystals', and one in ten was off by a factor of 2."}, "notes": ["The crystal is taken as perfectly ordered, and any mixing of its elements on one kind of site, as in a solid solution, would usually lower the conductivity, and greatly if their masses differ widely.", "The conductivity is a mean over directions, for the perfect lattice as it is at 0 K, whether or not that survives to this temperature.", "The force constants were fitted to the forces in 100 randomly displaced supercells, with Born charges found by perturbation theory with r²SCAN.", "The strongest bonds set the cubic forces' share, which says little of a loosely held atom.", "The carriers' medians are weighted by the heat that each mode carries, and that of the free path needn't be the product of the other two. These medians follow whichever modes still carry the heat, so more scattering can raise them.", "The carriers' speed along a direction is only its part that way, and the figures that name no direction are of the mean.", "Branches are counted from the lowest at each wavevector.", "The phonons' mesh has 450 wavevectors, and a listed mode's share of the heat is that of all its equivalent wavevectors together. The modes nearest Γ also stand for the longer waves that the mesh misses, so their shares, and those of the lowest frequencies, depend on the mesh.", "Tunnelling between branches is in the conductivity, and is left out of the shares of the heat and of the medians.", "An element's sites are numbered in the order in which the structure lists them.", "Wavevectors q are in the reciprocal axes of the conventional cell.", "The vibrations are calculated without spin–orbit coupling, which can shift them with such heavy atoms.", "The remaining notes are on the crystal's structure and ground state.", "Without spin–orbit coupling, the gap in r²SCAN of a compound of Pb, Bi or Po can be far wider than the real one, as it is in PbTe and Bi₂Te₃.", "With spin–orbit coupling a gap in r²SCAN is usually too narrow, so it needn't be nearer the real one than the gap without."], "caution": "Some of these results are doubtful; see the notes after them.", "structure": {"cell": {"a": 12.774, "b": 3.919, "c": 15.033, "beta": 114.83}, "sites": [["Bi", "4i", 0.222, 0, 0.37], ["Bi", "4i", 0.3532, 0, 0.1367], ["Mg", "2a", 0, 0, 0], ["Mg", "2c", 0, 0, 0.5], ["S", "4i", 0.0099, 0, 0.1717], ["S", "4i", 0.1659, 0, 0.6766], ["S", "4i", 0.3441, 0, 0.9605], ["S", "4i", 0.3936, 0, 0.5476]], "relaxed_in": "r²SCAN", "starting_structure": "a calculated one from the Open Quantum Materials Database"}, "values": {"conductivity_W_per_m_K": 2.0, "conductivity_by_axis_W_per_m_K": {"a": 1.7, "b": 3.5, "c": 0.81}, "principal_conductivities_W_per_m_K": [0.69, 1.7, 3.5], "isotopically_pure_conductivity_W_per_m_K": 2.0, "conductivity_in_100_nm_grains_W_per_m_K": 1.6, "conductivity_by_axis_within_one_100_nm_grain_W_per_m_K": {"a": 1.3, "b": 3.0, "c": 0.63}, "frequency_below_which_heat_is_carried_in_100_nm_grains_cm-1": {"50%": 44, "90%": 164}, "percent_of_heat_by_the_lowest_three_branches_in_100_nm_grains": 37, "lattice_thermal_diffusivity_mm2_per_s": 1.2, "isochoric_heat_capacity_MJ_per_m3_K": 1.58, "heat_carriers": {"median_free_path_nm": 14, "median_speed_km_per_s": 1.7, "median_lifetime_ps": 9.0, "percent_of_heat_capacity_that_carries_half_the_heat": 2.1}, "heat_carriers_along_the_best_direction": {"median_speed_km_per_s": 1.5, "median_lifetime_ps": 7.2, "percent_of_heat_capacity_that_carries_half_the_heat": 2.4}, "heat_carriers_along_the_worst_direction": {"median_speed_km_per_s": 0.83, "median_lifetime_ps": 15, "percent_of_heat_capacity_that_carries_half_the_heat": 0.31}, "frequency_below_which_heat_is_carried_cm-1": {"50%": 38, "90%": 146}, "percent_of_heat_by_frequency_cm-1": {"0 to 20": 20, "20 to 40": 33, "40 to 60": 21, "60 to 80": 8, "80 to 100": 4, "100 to 120": 1, "120 to 140": 2, "140 to 160": 3, "160 to 180": 2, "180 to 200": 2, "over 200": 4}, "percent_of_heat_by_branch": {"1": 18, "2": 14, "3": 12, "4": 15, "5": 5, "6": 6, "7 to 42": 32}, "modes_that_carry_the_most_heat": [{"branch": 2, "at": "q = (1/5, 1/15, 0)", "equivalent_wavevectors": 4, "frequency_cm-1": 17, "speed_km_per_s": 2.1, "lifetime_ps": 57, "percent_of_heat": 2.3}, {"branch": 4, "at": "q = (1/5, 0, 0)", "equivalent_wavevectors": 2, "frequency_cm-1": 19, "speed_km_per_s": 3.2, "lifetime_ps": 40, "percent_of_heat": 2.2}, {"branch": 2, "at": "q = (1/5, 1/15, −1/3)", "equivalent_wavevectors": 4, "frequency_cm-1": 20, "speed_km_per_s": 2.0, "lifetime_ps": 45, "percent_of_heat": 2.0}, {"branch": 3, "at": "q = (0, 1/15, 0)", "equivalent_wavevectors": 2, "frequency_cm-1": 23, "speed_km_per_s": 3.9, "lifetime_ps": 24, "percent_of_heat": 1.9}, {"branch": 3, "at": "q = (0, 0, 1/3)", "equivalent_wavevectors": 2, "frequency_cm-1": 17, "speed_km_per_s": 2.3, "lifetime_ps": 48, "percent_of_heat": 1.8}, {"branch": 4, "at": "q = (1/5, 0, −1/3)", "equivalent_wavevectors": 2, "frequency_cm-1": 23, "speed_km_per_s": 2.8, "lifetime_ps": 28, "percent_of_heat": 1.6}, {"branch": 1, "at": "q = (1/5, 1/15, 0)", "equivalent_wavevectors": 4, "frequency_cm-1": 14, "speed_km_per_s": 1.8, "lifetime_ps": 51, "percent_of_heat": 1.6}, {"branch": 4, "at": "q = (0, 1/15, 1/3)", "equivalent_wavevectors": 4, "frequency_cm-1": 24, "speed_km_per_s": 3.2, "lifetime_ps": 14, "percent_of_heat": 1.5}], "heat_capacity_weighted_anharmonic_linewidth_percent_of_frequency": 3.5, "cubic_forces_at_classical_thermal_displacements_percent_of_harmonic": 18, "four_phonon_percent_of_heat_carrying_phonons_scattering": 10, "tunnelling_percent_of_conductivity": 14}, "ground_state": {"method": "r²SCAN", "program": "dft", "energy_above_hull_meV_per_atom": 0, "magnetic_order": "none"}, "notes_on_the_results": {"notes": ["The direction of the lowest principal value lies 5° from the normal to a and b.", "The conductivity would be 11% higher without four-phonon scattering, and 4% lower in the relaxation-time approximation.", "Our own correction for the longest sound waves, which phono3py's mesh samples poorly, gives 9% of the conductivity.", "The grains' walls are taken to scatter every phonon. The conductivity in grains includes 0.27 W/(m K) of tunnelling, which was calculated again with the walls' scattering added to the modes' widths. The values by axis within one grain include tunnelling.", "Tunnelling isn't calculated again for the mean values without four-phonon scattering and with one isotope of each element, but is held at 0.27 W/(m K).", "By the fitted force constants, the lowest optical mode at Γ is 9 cm⁻¹, moving the atoms mostly along b, with 75% of its kinetic energy on Bi (41% on Bi2 and 34% on Bi1) and 21% on S; and the lowest mode of the waves that double the cell, at q = (0, 0, 1/2), is 5 cm⁻¹, moving the atoms mostly along b, with 71% of its kinetic energy on Bi (68% on Bi1) and 24% on S (12% on S4 and 12% on S2). Under 40 cm⁻¹ the fit can be off by tens of cm⁻¹, and can hide a weak instability. A mode can be low because its atoms are heavy, so these shares needn't show which atom is held most loosely.", "In its harmonic spectrum, by frozen waves, a mode at Γ or on the zone's boundary is too soft, beside the calculation's noise, to be sure of its frequency or that it's real."]}, "run_times": {"this_property": ["Drawing of randomly displaced supercells: 1 s on 4 vCPUs (AMD EPYC).", "r²SCAN single point, 104 runs: from 7 s (42 atoms, 2×2×2 k-mesh) to 41 s (70 atoms, 16 k-points) on 16 vCPUs (AMD EPYC), summing to 27 min.", "r²SCAN DFPT permittivity and Born charges with their ground state (14 atoms, 54 k-points, further k-points of its own for the field's response): 37 s on 16 vCPUs (AMD EPYC).", "phono3py and FourPhonon, phonon Boltzmann transport with three-phonon scattering and randomly sampled four-phonon processes, after a fit of force constants to given forces (14 atoms, 450 three-phonon q-points): 5.4 min on 16 vCPUs (AMD EPYC).", "Together these used 8.8 vCPU-hours."]}}